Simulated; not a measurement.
{"formula": "Li2Tl2PaSe4", "space_group": "C2/m", "property": "magnetic ordering temperature, exchange couplings and magnons", "method": {"name": "r²SCAN linear response, with a classical Monte Carlo", "program": "The DFT code and UppASD 6.0.2", "known_error": "Our tests had too few crystals with such spins to give its error."}, "notes": ["These values belong to the calculated collinear order, which may well not be the real one, and another order would have others.", "The spins are turned slightly, with all the electrons free to relax, and the energy is mapped on E = −Σ J e·e over pairs of unit vectors, so a positive J favours parallel spins.", "The response is on a k-mesh of 64 points, with 192 empty bands and a smearing of 0.05 eV.", "The Curie–Weiss temperature is much rougher than an ordering temperature, and can have the wrong sign where couplings compete.", "With the same couplings, quantum spins S would have mean-field and Curie–Weiss temperatures (S + 1)/S times as large as these classical ones.", "The remaining notes are on the crystal's structure and ground state.", "Few compounds of Pa have been made, so a missing competing phase is likelier than usual.", "A partly filled 5f shell has several states in r²SCAN, and a calculation can end in one that is up to 0.1 eV per atom above the lowest, with another gap and another ranking of the magnetic orders.", "r²SCAN puts the filled 5f levels of protactinium too high and the empty ones too low, so the real gap may be much wider than r²SCAN's.", "The ground state's two gaps alone don't show whether spin–orbit coupling has inverted the bands.", "With spin–orbit coupling a gap in r²SCAN+rVV10 is usually too narrow, unless the bands are inverted, so it needn't be nearer the real one than the gap without.", "r²SCAN+rVV10 can choose the wrong magnetic order, or give one to a crystal that really has none."], "caution": "Some of these results are doubtful; see the notes after them.", "structure": {"cell": {"a": 15.38, "b": 4.26, "c": 7.642, "beta": 110.94}, "sites": [["Li", "4i", 0.3166, 0, 0.01], ["Tl", "4i", 0.1397, 0, 0.5625], ["Pa", "2a", 0, 0, 0], ["Se", "4i", 0.1989, 0, 0.1808], ["Se", "4i", 0.4839, 0, 0.2391]], "relaxed_in": "r²SCAN+rVV10", "starting_structure": "a calculated one from the Alexandria database"}, "values": {"neel_temperature_K": null}, "ground_state": {"method": "r²SCAN+rVV10", "program": "dft", "energy_above_hull_meV_per_atom": 18, "magnetic_order": "antiferromagnetic"}, "notes_on_the_results": {"notes": ["Because of the f moments of Pa, none of the figures below is given as a value.", "In this calculation it is an insulator. Its spins are Pa 1.01 μB, with what they induce around them. Spin–orbit coupling is left out, and the functional describes the f moments of Pa badly, so what follows may be far from the truth.", "The chief couplings in meV, each with the first atom's number of such neighbours and how their spins lie: Pa–Pa −0.59 (2 at 4.26 Å, opposed), −0.36 (2 at 7.64 Å, opposed), −0.06 (2 at 8.52 Å, parallel), +0.05 (4 at 8.75 Å, parallel), +0.17 (4 at 8.95 Å, half opposed), −0.06 (4 at 10.79 Å, half opposed).", "All of one atom's couplings add up to: Pa +1.97 meV. In such a sum each counts as positive where it favours this order. The model fades them out between 7 and 14 Å, and each sum is of the faded ones, though the chief couplings are given whole. In the model, parallel spins lie 1.7 meV per spin above this order, with the structure held.", "Cooled in UppASD, the model ends in a spiral or canted state, 0.03 meV per spin below this order. That gain is 3.1% of the cooled state's energy. In that state the Pa–Pa pairs at 8.95 Å that are opposed in this order have a mean cosine of +0.14, and the Pa–Pa pairs at 8.95 Å that are parallel in this order have a mean cosine of +0.20.", "In a classical Monte Carlo (UppASD) the cooled state orders at 4.1 K, against 7.7 K in mean field. That state isn't the collinear order that was calculated. Couplings from small turns may not hold so far from the calculated order, so they suggest only that turning some spins would lower it. The Curie–Weiss temperature is −6.0 K for these classical spins.", "In our tests this response put near neighbours' couplings up to about 4 meV too far in favour of the order that it started from. With couplings as weak as these, that can decide whether the order is stable, and raise its temperature and its magnons' energies and speeds.", "The remaining notes are on the crystal's structure and ground state.", "The ground state's moments on protactinium are the spins alone, without the orbital moments that spin–orbit coupling brings. The real moments on protactinium, and their order, may be quite different, or they may vanish."]}, "run_times": {"this_property": ["r²SCAN single point (18 atoms, 36 k-points, spin-polarised, light settings): 12 s on 16 vCPUs (Intel Xeon).", "r²SCAN single point with exchange couplings (18 atoms, 64 k-points, spin-polarised): 19 min on 32 vCPUs (Intel Xeon).", "UppASD, classical Heisenberg Monte Carlo temperature scan with the model's ground state (2 spins and 44 couplings per cell, supercells of some thousands of spins): 34 s on 16 vCPUs (AMD EPYC).", "Together these used 10 vCPU-hours."]}}